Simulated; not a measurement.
{"formula": "Sc2C", "space_group": "Cmcm", "property": "magnetic moments under pressure", "method": {"name": "r²SCAN, from cells of slightly less and more volume with the shape and atoms relaxed, at 0 K", "program": "dft", "known_error": "In our tests of r²SCAN on three strongly magnetic metals, the net moment's fall with pressure was within 12% of the measured one in two of them, but three times too small in YFe₂, and in 29 crystals whose d ln m/d ln V was 1 or more, another meta-GGA found no magnetic order in half, and typically differed by a factor of two in the rest."}, "caution": "Some of these results are doubtful; see the notes after them.", "structure": {"cell": {"a": 3.301, "b": 14.124, "c": 4.682}, "sites": [["Sc", "4c", 0, 0.0822, 0.25], ["Sc", "4c", 0, 0.2998, 0.25], ["C", "4c", 0, 0.6861, 0.25]], "relaxed_in": "r²SCAN", "starting_structure": "a calculated one from the Alexandria database"}, "values": {"log_moment_slope_with_log_volume": 0.3, "hydrostatic_bulk_modulus_GPa": 71.5}, "ground_state": {"method": "r²SCAN", "program": "dft", "energy_above_hull_meV_per_atom": 90, "magnetic_order": "ferromagnetic", "kind_of_order_is_decided_in_this_method": false}, "notes_on_the_results": {"notes": ["With 2% less and more volume (steps of 0.02 in ln V), and the shape and atoms relaxed, in the same magnetic order, the pressure changes by +1.50 and −1.36 GPa, which is a bulk modulus of 71.5 GPa. Each 1% of volume changes a by 0.26%, b by 0.57% and c by 0.17%.", "The integral of the spin density's size, which is 0.20 μB per atom, changes by −0.42% when squeezed and by +0.78% when stretched, so d ln m/d ln V is 0.30. The net moment changes by −0.015 and +0.017 μB per formula unit.", "In this method a strain lowers the structure's energy, so it is mechanically unstable, and these results are for it with its symmetry kept.", "The remaining notes are on the crystal's structure and ground state.", "The crystal lies 90 meV per atom above another structure of this formula, one built by analogy with a form of Lu₂C, in space group R-3m.", "The magnetic order is undecided, since a rougher run with opposed spins, which are slight within the atomic spheres, ended near or below parallel spins and wasn't followed up. DFT often gives a metal weak moments that the real one lacks, so this one's may not be real."]}, "run_times": {"this_property": ["r²SCAN relaxation in a fixed cell, 6 runs (6 atoms, 900 k-points, spin-polarised): from 21 s (2 steps) to 44 s (1 step) on 16 vCPUs (Intel Xeon), summing to 3.0 min."]}}